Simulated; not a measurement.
{"formula": "Ca4MnFe3O10", "space_group": "P2_1/c", "property": "infrared spectrum", "method": {"name": "r²SCAN+U (U = 1.7 eV on Mn and 2.5 eV on Fe), from the harmonic vibrations at Γ and the Born charges, with those charges from Berry phases, and with the electronic permittivity in HSE06", "program": "dft", "known_error": "In our tests of r²SCAN on 200 measured infrared and Raman lines of 41 crystals, half of the frequencies were within 1.6% and nine in ten within 7%, soft ones worst, but no intensity was compared with a measurement; none of those tests was on a magnet."}, "notes": ["In our tests HSE06's electronic permittivity was 5% below the measured one in MnO, and 7 to 25% below PBEsol+U's in four oxides.", "By symmetry, the optical modes are 24Ag + 24Bg, seen in Raman spectra alone; and 29Au + 28Bu, seen in infrared spectra alone.", "Only a few kinds of bond are examined in naming a mode's motion, so it may also stretch others.", "The lines are at their harmonic, transverse frequencies. Stability away from Γ wasn't calculated. Intensities are areas, averaged over directions and for a mole of the formula as it's written. A relative one has the largest as 100, and is null where symmetry forbids the line. Brackets give the direction of the field that is absorbed. Only the main shares of the kinetic energy are given.", "The remaining notes are on the crystal's structure and ground state.", "In our tests on oxides, the gap in r²SCAN with a U missed measured ones by 0.5 eV on average, and was about as often too wide as too narrow.", "r²SCAN+U can choose the wrong magnetic order, or give one to a crystal that really has none."], "structure": {"cell": {"a": 5.524, "b": 5.382, "c": 15.967, "beta": 110.1}, "sites": [["Ca", "4e", 0.0879, 0.0291, 0.6098], ["Ca", "4e", 0.3716, 0.0255, 0.8905], ["Mn", "2a", 0, 0, 0], ["Fe", "2d", 0.5, 0, 0.5], ["Fe", "4e", 0.3134, 0.553, 0.7523], ["O", "4e", 0.0636, 0.0371, 0.1473], ["O", "4e", 0.2371, 0.7312, 0.0171], ["O", "4e", 0.2843, 0.2221, 0.0167], ["O", "4e", 0.297, 0.0251, 0.3639], ["O", "4e", 0.3734, 0.5966, 0.2496]], "relaxed_in": "r²SCAN+U (U = 1.7 eV on Mn and 2.5 eV on Fe)", "starting_structure": "a calculated one from the Materials Project"}, "values": {"infrared_active_lines": 57, "strongest_line_cm-1": 569, "its_intensity_km_per_mol": 1959, "total_intensity_km_per_mol": 15663, "highest_polar_longitudinal_frequency_cm-1": 750, "lines": [{"frequency_cm-1": 74, "symmetry": "Bu (⊥ b)", "relative_intensity": 0, "raman_active": false, "kinetic_energy": "Ca 43%, O 24%, Fe 17%"}, {"frequency_cm-1": 78, "symmetry": "Au (∥ b)", "relative_intensity": 0, "raman_active": false, "kinetic_energy": "Ca 35%, O 32%, Mn 17%"}, {"frequency_cm-1": 97, "symmetry": "Ag", "relative_intensity": null, "raman_active": true, "kinetic_energy": "Ca 44%, Fe 29%, O 27%"}, {"frequency_cm-1": 97, "symmetry": "Bg", "relative_intensity": null, "raman_active": true, "kinetic_energy": "Fe 45%, Ca 30%, O 24%"}, {"frequency_cm-1": 111, "symmetry": "Bg", "relative_intensity": null, "raman_active": true, "kinetic_energy": "Ca 55%, O 44%"}, {"frequency_cm-1": 113, "symmetry": "Ag", "relative_intensity": null, "raman_active": true, "kinetic_energy": "O 46%, Fe 37%, Ca 18%"}, {"frequency_cm-1": 128, "symmetry": "Bu (⊥ b)", "relative_intensity": 2, "raman_active": false, "kinetic_energy": "Ca 60%, Fe 17%, O 17%"}, {"frequency_cm-1": 129, "symmetry": "Au (∥ b)", "relative_intensity": 8, "raman_active": false, "kinetic_energy": "Ca 60%, O 17%, Fe 17%"}, {"frequency_cm-1": 130, "symmetry": "Au (∥ b)", "relative_intensity": 4, "raman_active": false, "kinetic_energy": "Ca 45%, Fe 28%, O 19%"}, {"frequency_cm-1": 139, "symmetry": "Au (∥ b)", "relative_intensity": 0, "raman_active": false, "kinetic_energy": "Mn 32%, O 26%, Ca 25%"}, {"frequency_cm-1": 148, "symmetry": "Bg", "relative_intensity": null, "raman_active": true, "kinetic_energy": "Fe 37%, Ca 32%, O 31%"}, {"frequency_cm-1": 149, "symmetry": "Au (∥ b)", "relative_intensity": 2, "raman_active": false, "kinetic_energy": "Fe 42%, O 25%, Ca 24%"}, {"frequency_cm-1": 160, "symmetry": "Ag", "relative_intensity": null, "raman_active": true, "kinetic_energy": "O 45%, Ca 33%, Fe 22%"}, {"frequency_cm-1": 161, "symmetry": "Bu (⊥ b)", "relative_intensity": 2, "raman_active": false, "kinetic_energy": "Fe 43%, Ca 27%, Mn 16%"}, {"frequency_cm-1": 170, "symmetry": "Ag", "relative_intensity": null, "raman_active": true, "kinetic_energy": "Ca 72%, O 21%"}, {"frequency_cm-1": 170, "symmetry": "Au (∥ b)", "relative_intensity": 0, "raman_active": false, "kinetic_energy": "Ca 55%, Fe 26%"}, {"frequency_cm-1": 177, "symmetry": "Bu (⊥ b)", "relative_intensity": 7, "raman_active": false, "kinetic_energy": "Ca 40%, Mn 25%, Fe 22%"}, {"frequency_cm-1": 181, "symmetry": "Bg", "relative_intensity": null, "raman_active": true, "kinetic_energy": "Ca 73%, Fe 19%"}, {"frequency_cm-1": 182, "symmetry": "Ag", "relative_intensity": null, "raman_active": true, "kinetic_energy": "O 56%, Ca 44%"}, {"frequency_cm-1": 183, "symmetry": "Bu (⊥ b)", "relative_intensity": 2, "raman_active": false, "kinetic_energy": "Ca 41%, O 27%, Mn 24%"}, {"frequency_cm-1": 189, "symmetry": "Au (∥ b)", "relative_intensity": 4, "raman_active": false, "kinetic_energy": "Fe 48%, O 27%, Ca 21%"}, {"frequency_cm-1": 192, "symmetry": "Bg", "relative_intensity": null, "raman_active": true, "kinetic_energy": "O 74%, Fe 17%"}, {"frequency_cm-1": 194, "symmetry": "Bu (⊥ b)", "relative_intensity": 0, "raman_active": false, "kinetic_energy": "Fe 35%, O 31%, Ca 28%"}, {"frequency_cm-1": 195, "symmetry": "Au (∥ b)", "relative_intensity": 15, "raman_active": false, "kinetic_energy": "Mn 37%, Ca 29%, Fe 20%"}, {"frequency_cm-1": 197, "symmetry": "Bu (⊥ b)", "relative_intensity": 0, "raman_active": false, "kinetic_energy": "O 39%, Fe 26%, Ca 25%"}, {"frequency_cm-1": 200, "symmetry": "Bg", "relative_intensity": null, "raman_active": true, "kinetic_energy": "O 57%, Ca 32%"}, {"frequency_cm-1": 200, "symmetry": "Ag", "relative_intensity": null, "raman_active": true, "kinetic_energy": "O 48%, Fe 38%"}, {"frequency_cm-1": 202, "symmetry": "Bu (⊥ b)", "relative_intensity": 0, "raman_active": false, "kinetic_energy": "Ca 46%, Fe 32%"}, {"frequency_cm-1": 209, "symmetry": "Ag", "relative_intensity": null, "raman_active": true, "kinetic_energy": "Ca 57%, O 36%"}, {"frequency_cm-1": 211, "symmetry": "Ag", "relative_intensity": null, "raman_active": true, "kinetic_energy": "Ca 60%, Fe 20%, O 20%"}, {"frequency_cm-1": 215, "symmetry": "Bg", "relative_intensity": null, "raman_active": true, "kinetic_energy": "O 67%, Ca 25%"}, {"frequency_cm-1": 217, "symmetry": "Au (∥ b)", "relative_intensity": 3, "raman_active": false, "kinetic_energy": "Fe 40%, O 33%, Ca 25%"}, {"frequency_cm-1": 218, "symmetry": "Bg", "relative_intensity": null, "raman_active": true, "kinetic_energy": "Ca 54%, O 30%, Fe 16%"}, {"frequency_cm-1": 230, "symmetry": "Au (∥ b)", "relative_intensity": 10, "raman_active": false, "kinetic_energy": "Ca 52%, Mn 17%, O 17%"}, {"frequency_cm-1": 233, "symmetry": "Bu (⊥ b)", "relative_intensity": 3, "raman_active": false, "kinetic_energy": "O 36%, Fe 30%, Ca 20%"}, {"frequency_cm-1": 236, "symmetry": "Au (∥ b)", "relative_intensity": 4, "raman_active": false, "kinetic_energy": "Fe 44%, Ca 34%, O 19%"}, {"frequency_cm-1": 236, "symmetry": "Bg", "relative_intensity": null, "raman_active": true, "kinetic_energy": "Ca 78%, O 18%"}, {"frequency_cm-1": 241, "symmetry": "Bu (⊥ b)", "relative_intensity": 25, "raman_active": false, "kinetic_energy": "O 36%, Ca 29%, Fe 27%"}, {"frequency_cm-1": 241, "symmetry": "Ag", "relative_intensity": null, "raman_active": true, "kinetic_energy": "Ca 59%, O 39%"}, {"frequency_cm-1": 250, "symmetry": "Au (∥ b)", "relative_intensity": 7, "raman_active": false, "kinetic_energy": "O 39%, Ca 35%, Fe 22%"}, {"frequency_cm-1": 250, "symmetry": "Ag", "relative_intensity": null, "raman_active": true, "kinetic_energy": "O 54%, Fe 26%, Ca 19%"}, {"frequency_cm-1": 251, "symmetry": "Bg", "relative_intensity": null, "raman_active": true, "kinetic_energy": "Ca 70%, O 18%"}, {"frequency_cm-1": 254, "symmetry": "Bu (⊥ b)", "relative_intensity": 22, "raman_active": false, "kinetic_energy": "Ca 49%, Fe 25%, O 18%"}, {"frequency_cm-1": 257, "symmetry": "Au (∥ b)", "relative_intensity": 9, "raman_active": false, "kinetic_energy": "O 51%, Fe 25%"}, {"frequency_cm-1": 260, "symmetry": "Bu (⊥ b)", "relative_intensity": 28, "raman_active": false, "kinetic_energy": "Ca 47%, Fe 29%, O 18%"}, {"frequency_cm-1": 269, "symmetry": "Ag", "relative_intensity": null, "raman_active": true, "kinetic_energy": "O 51%, Ca 46%"}, {"frequency_cm-1": 270, "symmetry": "Au (∥ b)", "relative_intensity": 2, "raman_active": false, "kinetic_energy": "O 46%, Fe 24%, Ca 21%"}, {"frequency_cm-1": 270, "symmetry": "Bg", "relative_intensity": null, "raman_active": true, "kinetic_energy": "O 58%, Ca 39%"}, {"frequency_cm-1": 283, "symmetry": "Bu (⊥ b)", "relative_intensity": 9, "raman_active": false, "kinetic_energy": "O 59%, Fe 31%"}, {"frequency_cm-1": 284, "symmetry": "Ag", "relative_intensity": null, "raman_active": true, "kinetic_energy": "Ca 52%, O 29%, Fe 19%"}, {"frequency_cm-1": 290, "symmetry": "Bg", "relative_intensity": null, "raman_active": true, "kinetic_energy": "O 41%, Ca 35%, Fe 25%"}, {"frequency_cm-1": 299, "symmetry": "Au (∥ b)", "relative_intensity": 3, "raman_active": false, "kinetic_energy": "O 90%"}, {"frequency_cm-1": 302, "symmetry": "Bu (⊥ b)", "relative_intensity": 6, "raman_active": false, "kinetic_energy": "O 84%"}, {"frequency_cm-1": 302, "symmetry": "Bg", "relative_intensity": null, "raman_active": true, "kinetic_energy": "O 82%"}, {"frequency_cm-1": 303, "symmetry": "Ag", "relative_intensity": null, "raman_active": true, "kinetic_energy": "O 75%, Fe 17%"}, {"frequency_cm-1": 312, "symmetry": "Bu (⊥ b)", "relative_intensity": 45, "raman_active": false, "kinetic_energy": "O 66%, Fe 21%"}, {"frequency_cm-1": 315, "symmetry": "Au (∥ b)", "relative_intensity": 8, "raman_active": false, "kinetic_energy": "O 57%, Fe 23%, Ca 18%"}, {"frequency_cm-1": 321, "symmetry": "Ag", "relative_intensity": null, "raman_active": true, "kinetic_energy": "O 55%, Ca 44%"}, {"frequency_cm-1": 323, "symmetry": "Au (∥ b)", "relative_intensity": 34, "raman_active": false, "kinetic_energy": "O 53%, Fe 24%, Ca 22%"}, {"frequency_cm-1": 326, "symmetry": "Bu (⊥ b)", "relative_intensity": 19, "raman_active": false, "kinetic_energy": "O 56%, Fe 25%, Ca 19%"}, {"frequency_cm-1": 330, "symmetry": "Bu (⊥ b)", "relative_intensity": 77, "raman_active": false, "kinetic_energy": "O 71%, Fe 19%"}, {"frequency_cm-1": 335, "symmetry": "Bg", "relative_intensity": null, "raman_active": true, "kinetic_energy": "O 54%, Ca 27%, Fe 19%"}, {"frequency_cm-1": 341, "symmetry": "Au (∥ b)", "relative_intensity": 20, "raman_active": false, "kinetic_energy": "O 73%"}, {"frequency_cm-1": 342, "symmetry": "Bu (⊥ b)", "relative_intensity": 41, "raman_active": false, "kinetic_energy": "O 76%"}, {"frequency_cm-1": 351, "symmetry": "Ag", "relative_intensity": null, "raman_active": true, "kinetic_energy": "O 89%"}, {"frequency_cm-1": 358, "symmetry": "Bg", "relative_intensity": null, "raman_active": true, "kinetic_energy": "O 86%"}, {"frequency_cm-1": 360, "symmetry": "Bu (⊥ b)", "relative_intensity": 32, "raman_active": false, "kinetic_energy": "O 76%"}, {"frequency_cm-1": 360, "symmetry": "Au (∥ b)", "relative_intensity": 0, "raman_active": false, "kinetic_energy": "O 74%, Fe 16%"}, {"frequency_cm-1": 374, "symmetry": "Bg", "relative_intensity": null, "raman_active": true, "kinetic_energy": "O 83%"}, {"frequency_cm-1": 374, "symmetry": "Ag", "relative_intensity": null, "raman_active": true, "kinetic_energy": "O 75%, Fe 19%"}, {"frequency_cm-1": 383, "symmetry": "Au (∥ b)", "relative_intensity": 3, "raman_active": false, "kinetic_energy": "O 83%"}, {"frequency_cm-1": 390, "symmetry": "Ag", "relative_intensity": null, "raman_active": true, "kinetic_energy": "O 92%"}, {"frequency_cm-1": 395, "symmetry": "Au (∥ b)", "relative_intensity": 12, "raman_active": false, "kinetic_energy": "O 73%, Fe 21%"}, {"frequency_cm-1": 400, "symmetry": "Au (∥ b)", "relative_intensity": 1, "raman_active": false, "kinetic_energy": "O 42%, Mn 34%"}, {"frequency_cm-1": 400, "symmetry": "Ag", "relative_intensity": null, "raman_active": true, "kinetic_energy": "O 85%"}, {"frequency_cm-1": 403, "symmetry": "Bu (⊥ b)", "relative_intensity": 5, "raman_active": false, "kinetic_energy": "O 48%, Mn 31%"}, {"frequency_cm-1": 404, "symmetry": "Bu (⊥ b)", "relative_intensity": 1, "raman_active": false, "kinetic_energy": "Mn 35%, O 30%, Fe 21%"}, {"frequency_cm-1": 412, "symmetry": "Au (∥ b)", "relative_intensity": 5, "raman_active": false, "kinetic_energy": "O 39%, Mn 35%, Fe 15%"}, {"frequency_cm-1": 428, "symmetry": "Bg", "relative_intensity": null, "raman_active": true, "kinetic_energy": "O 88%"}, {"frequency_cm-1": 433, "symmetry": "Bu (⊥ b)", "relative_intensity": 7, "raman_active": false, "kinetic_energy": "O 80%"}, {"frequency_cm-1": 433, "symmetry": "Bg", "relative_intensity": null, "raman_active": true, "kinetic_energy": "O 78%, Fe 21%"}, {"frequency_cm-1": 440, "symmetry": "Bu (⊥ b)", "relative_intensity": 8, "raman_active": false, "kinetic_energy": "O 76%, Fe 23%", "motion": "stretches Fe–O"}, {"frequency_cm-1": 463, "symmetry": "Ag", "relative_intensity": null, "raman_active": true, "kinetic_energy": "O 100%", "motion": "stretches Fe–O and Mn–O"}, {"frequency_cm-1": 464, "symmetry": "Bg", "relative_intensity": null, "raman_active": true, "kinetic_energy": "O 99%", "motion": "stretches Fe–O and Mn–O"}, {"frequency_cm-1": 473, "symmetry": "Au (∥ b)", "relative_intensity": 0, "raman_active": false, "kinetic_energy": "O 74%"}, {"frequency_cm-1": 486, "symmetry": "Ag", "relative_intensity": null, "raman_active": true, "kinetic_energy": "O 100%"}, {"frequency_cm-1": 489, "symmetry": "Bg", "relative_intensity": null, "raman_active": true, "kinetic_energy": "O 98%"}, {"frequency_cm-1": 561, "symmetry": "Au (∥ b)", "relative_intensity": 6, "raman_active": false, "kinetic_energy": "O 87%", "motion": "stretches Fe–O"}, {"frequency_cm-1": 562, "symmetry": "Ag", "relative_intensity": null, "raman_active": true, "kinetic_energy": "O 88%", "motion": "stretches Fe–O"}, {"frequency_cm-1": 565, "symmetry": "Bu (⊥ b)", "relative_intensity": 33, "raman_active": false, "kinetic_energy": "O 86%", "motion": "stretches Fe–O and Mn–O"}, {"frequency_cm-1": 567, "symmetry": "Bg", "relative_intensity": null, "raman_active": true, "kinetic_energy": "O 86%", "motion": "stretches Fe–O"}, {"frequency_cm-1": 569, "symmetry": "Au (∥ b)", "relative_intensity": 100, "raman_active": false, "kinetic_energy": "O 87%", "motion": "stretches Mn–O and Fe–O"}, {"frequency_cm-1": 573, "symmetry": "Bu (⊥ b)", "relative_intensity": 43, "raman_active": false, "kinetic_energy": "O 84%", "motion": "stretches Fe–O"}, {"frequency_cm-1": 591, "symmetry": "Au (∥ b)", "relative_intensity": 2, "raman_active": false, "kinetic_energy": "O 89%", "motion": "stretches Mn–O and Fe–O"}, {"frequency_cm-1": 594, "symmetry": "Bu (⊥ b)", "relative_intensity": 38, "raman_active": false, "kinetic_energy": "O 91%", "motion": "stretches Mn–O and Fe–O"}, {"frequency_cm-1": 604, "symmetry": "Ag", "relative_intensity": null, "raman_active": true, "kinetic_energy": "O 80%, Fe 19%", "motion": "stretches Fe–O"}, {"frequency_cm-1": 625, "symmetry": "Au (∥ b)", "relative_intensity": 0, "raman_active": false, "kinetic_energy": "O 79%, Fe 20%", "motion": "stretches Fe–O"}, {"frequency_cm-1": 651, "symmetry": "Bu (⊥ b)", "relative_intensity": 70, "raman_active": false, "kinetic_energy": "O 80%, Fe 19%", "motion": "stretches Fe–O"}, {"frequency_cm-1": 671, "symmetry": "Bg", "relative_intensity": null, "raman_active": true, "kinetic_energy": "O 99%", "motion": "stretches Fe–O"}, {"frequency_cm-1": 683, "symmetry": "Bu (⊥ b)", "relative_intensity": 8, "raman_active": false, "kinetic_energy": "O 96%", "motion": "stretches Fe–O"}, {"frequency_cm-1": 687, "symmetry": "Ag", "relative_intensity": null, "raman_active": true, "kinetic_energy": "O 92%", "motion": "stretches Fe–O"}, {"frequency_cm-1": 691, "symmetry": "Au (∥ b)", "relative_intensity": 2, "raman_active": false, "kinetic_energy": "O 92%", "motion": "stretches Fe–O"}, {"frequency_cm-1": 724, "symmetry": "Bg", "relative_intensity": null, "raman_active": true, "kinetic_energy": "O 91%", "motion": "stretches Fe–O and Mn–O"}, {"frequency_cm-1": 732, "symmetry": "Ag", "relative_intensity": null, "raman_active": true, "kinetic_energy": "O 97%", "motion": "stretches Fe–O and Mn–O"}, {"frequency_cm-1": 734, "symmetry": "Bg", "relative_intensity": null, "raman_active": true, "kinetic_energy": "O 86%", "motion": "stretches Fe–O"}]}, "ground_state": {"method": "r²SCAN+U", "program": "dft", "energy_above_hull_meV_per_atom": 3, "magnetic_order": "antiferromagnetic"}, "notes_on_the_results": {"notes": ["The Born charges, as means over directions and each element's atoms, are 2.46 for Ca, 3.56 for Mn, 3.30 for Fe and −2.33 for O. A line's dipole needn't follow from the mean Born charges, since their principal values run from 2.72 to 4.15 for Mn, from 2.30 to 4.90 for Fe and from −3.96 to −1.54 for O."]}, "run_times": {"this_property": ["r²SCAN+U finite-difference Γ-point phonons with their ground state (36 atoms, 32 k-points, spin-polarised): 55 min on 16 vCPUs (Intel Xeon).", "r²SCAN+U single point with Berry-phase polarisation, 55 runs (36 atoms, 72 k-points, spin-polarised): 60 s to 4.4 min each on 16 vCPUs (Intel Xeon), summing to 94 min.", "HSE06 single point (36 atoms, 12 k-points, spin-polarised): 8.0 min on 16 vCPUs (Intel Xeon).", "HSE06 DFPT permittivity and Born charges with their ground state (36 atoms, 12 k-points, further k-points of its own for the field's response, spin-polarised): 56 min on 32 vCPUs (Intel Xeon).", "Together these used 72 vCPU-hours."]}}